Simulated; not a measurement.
{"film": "amorphous In–Ga oxide (In:Ga = 3:1)", "defect": "an oxygen vacancy", "method": "Plane-wave PAW DFT in VASP 6.6.1, with the potentials In_d, Ga_d_GW, Zn, O and H, at 450 eV, in a periodic amorphous cell of about 72 metal atoms, made self-consistent at the one k-point (¼, ¼, ¼). Each run begins with a rough one in PBEsol, which in a charged cell gives a BRMIX warning, as it starts from neutral atoms. Every run is a single point at a structure that r²SCAN relaxed in our DFT code, in a cell that a learned potential had quenched. A defect's structure is a minimum from a search about one site. It needn't be the lowest there, nor its charge the stable one. The cell has one defect for about 100 O, and a uniform background cancels any charge. Its O are matched to the perfect film's by the least movement, which also names any vacant site, and a distance from the defect is from the nearest of that site and its H. The O K edge is the absorption of X-rays by one O's 1s electron, in the dipole approximation, as the mean of three polarisations. The cell is made self-consistent, without spin, with a whole 1s electron or half of one taken from that O and from the cell, in the meta-GGA r²SCAN or LAK. With that density held, the empty levels are found at four special k-points. A line's energy is its level, plus the cost in total energy of the whole hole in the same functional, plus one constant for each method, which puts crystalline ZnO's highest peak at 537.6 eV, the median of seven published spectra, which span 1.1 eV. Lines are Gaussians, 1 eV wide at half height, and there are no vibrations or excitations of a second electron. Everything is for 528 to 548 eV. The edge is where the cross-section first reaches 0.25 Mb, the mean energy is weighted by it, and a peak is a maximum that stands out by 3% of the highest. An initial-state shift is the depth of r²SCAN's 1s level with no hole, less the mean in the perfect cell. For that, the levels of the half of the atoms that lie furthest from the defect are aligned with the perfect cell's. The O is the hydroxyl's, or at a vacancy the one within 4 Å whose level the vacancy changes most, up or down. It's compared with the O at the same site of the perfect film. A film's spectrum would be the mean over all its O. The initial-state shifts aren't corrected for the charged defect's periodic images or background. In, Ga and Zn count as bonded to O within 2.65, 2.35 and 2.5 Å, and to H within 2.45, 2.2 and 2.25, and H to O within 1.3.", "film's_making": "The film is modelled by 8 cubic, periodic and stoichiometric cells of 180 atoms, with no surface and no hydrogen of their own. A learned potential cooled each from a melt, at 10 K/ps from 1,900 to 700 K, at no pressure. r²SCAN relaxed the cells to zero pressure, though a cube keeps a shear stress of about 1 GPa, and aged them: it put a vacancy (neutral, and +2) or a proton at each O, or a hydride beside each metal atom, relaxed, undid that and relaxed again, and kept any form that was over 0.04 eV lower with no O–O or metal–metal bond. A wider search can still find lower ones. A sputtered or ALD film isn't made so, and its structure may differ.", "known_errors": "At three sites in r²SCAN with a whole hole, a 3×3×3 mesh in place of the four k-points changed the cross-section by 1% on average, and moved the edge and peaks by at most 0.1 eV, though a faint peak can come or go. No larger cell was tried, and no second code has repeated a spectrum.", "lab_check": "Six measured peaks of crystalline β-Ga₂O₃, In₂O₃ and Mg(OH)₂ were compared with our nearest ones. On the scale that we had fixed beforehand, from the highest peaks of ZnO and MgO, r²SCAN's with a whole hole were 1.0 eV off on average, or 30% of the peaks' spacing, which misses our bar of 15%. That matched different peaks of MgO, so after seeing the spectra we set the scale here on ZnO alone. On it the miss is 0.5 eV (15%) with a whole hole in either functional, which is no fresh test. Half a hole does as well on the oxides, but gives no separate first peak in the hydroxide. The heights weren't checked, and we found no measured spectrum of a film like these or of a defect.", "series": "O K edges: oxygen vacancies in amorphous In–Ga oxide (In:Ga = 3:1)", "cell": {"name": "cell 4, site 145", "atoms_with_no_defect": "In54 Ga18 O108", "side_Å": 13.26, "film's_density_g/cm³": 6.51}, "charge": "+2", "metals_about_the_vacant_site_in_the_perfect_film": "In4", "atoms_within_4_Å_of_the_defect_or_described_below,_by_their_numbers_in_this_cell,_xyz_in_Å": "the vacant site: 0.00 0.00 0.00; O 96: 1.82 1.20 -0.85; O 123: -1.06 -2.03 -0.69; In 25: -1.98 -1.06 0.90; In 43: 2.45 -0.25 0.56; In 29: 0.13 1.14 -2.30; O 101: 1.49 0.46 2.18; O 148: -1.32 0.26 2.40; O 176: -1.21 2.27 -1.22; O 76: -0.25 -2.29 1.82; In 51: -0.08 1.92 2.39; In 27: 0.56 -3.16 0.11; O 116: 2.37 -2.16 -0.23; O 118: -0.97 -0.49 -3.06; O 84: -3.38 0.09 -0.03; In 38: 0.45 -0.98 3.33; O 73: 0.79 3.41 1.22; O 138: 1.72 0.11 -3.39; In 41: -3.20 1.80 -1.18; Ga 64: -1.96 -2.80 -2.07", "about_this_form": ["A wider search in r²SCAN has since found a lower form at this site and charge.", "The film doesn't go back once this defect is undone, so its changes include a lasting rearrangement."], "O": "atom 123", "is": "the most changed O within 4 Å", "neighbours_(and_how_many_O_each_metal_has)": "Ga at 1.82 Å (4 O), In at 2.08 Å (5 O), In at 2.13 Å (5 O)", "from_the_defect_Å": 2.39, "in_the_perfect_film": "Ga at 1.78 Å (4 O), In at 2.06 Å (6 O), In at 2.08 Å (5 O)", "moved_from_there_Å": 0.49, "initial-state_shift_in_r²SCAN_eV": 0.26, "of_which_the_change_from_the_perfect_film_eV": 0.43, "absorption_in_the_perfect_film": {"cross-section_in_Mb_at_every_0.5_eV_from_528_eV": {"r²SCAN, whole hole": "0.00 0.00 0.00 0.00 0.00 0.01 0.03 0.08 0.19 0.39 0.67 0.93 1.01 0.96 0.93 0.79 0.61 0.57 0.56 0.52 0.53 0.56 0.60 0.66 0.67 0.64 0.63 0.60 0.49 0.41 0.42 0.45 0.47 0.45 0.41 0.37 0.35 0.35 0.35 0.33 0.32", "r²SCAN, half a hole": "0.00 0.00 0.00 0.00 0.01 0.03 0.06 0.12 0.21 0.34 0.50 0.77 0.99 0.99 1.02 0.94 0.78 0.75 0.68 0.61 0.60 0.62 0.67 0.76 0.81 0.79 0.79 0.73 0.58 0.51 0.53 0.59 0.58 0.53 0.47 0.43 0.43 0.44 0.40 0.36 0.35", "LAK, whole hole": "0.00 0.00 0.00 0.00 0.00 0.01 0.03 0.09 0.21 0.42 0.70 0.94 0.98 0.92 0.90 0.77 0.61 0.55 0.52 0.49 0.50 0.52 0.58 0.64 0.65 0.61 0.58 0.57 0.49 0.41 0.42 0.45 0.46 0.44 0.39 0.35 0.34 0.35 0.34 0.32 0.31"}, "peaks_in_eV_(and_Mb)": {"r²SCAN, whole hole": "533.9 (1.02), 539.9 (0.67), 544.0 (0.47)", "r²SCAN, half a hole": "535.1 (1.02), 539.9 (0.81), 543.7 (0.59)", "LAK, whole hole": "533.8 (0.99), 539.8 (0.65), 544.0 (0.46)"}, "edge_eV": {"r²SCAN, whole hole": 532.18, "r²SCAN, half a hole": 532.17, "LAK, whole hole": 532.11}, "mean_energy_eV": {"r²SCAN, whole hole": 538.87, "r²SCAN, half a hole": 539.14, "LAK, whole hole": 538.82}}, "absorption_with_the_defect": {"cross-section_in_Mb_at_every_0.5_eV_from_528_eV": {"r²SCAN, whole hole": "0.00 0.00 0.00 0.00 0.00 0.01 0.04 0.11 0.27 0.55 0.85 0.96 0.98 1.05 1.00 0.86 0.68 0.54 0.53 0.53 0.52 0.54 0.58 0.56 0.49 0.46 0.47 0.47 0.48 0.48 0.50 0.54 0.50 0.43 0.39 0.36 0.33 0.30 0.29 0.29 0.29", "r²SCAN, half a hole": "0.00 0.00 0.00 0.00 0.01 0.03 0.07 0.16 0.29 0.49 0.70 0.84 0.94 1.03 1.13 1.14 0.88 0.71 0.69 0.65 0.64 0.68 0.72 0.67 0.60 0.59 0.57 0.58 0.58 0.58 0.63 0.61 0.55 0.52 0.48 0.42 0.38 0.35 0.35 0.34 0.31", "LAK, whole hole": "0.00 0.00 0.00 0.00 0.00 0.01 0.05 0.13 0.32 0.61 0.87 0.96 0.97 0.99 0.92 0.81 0.66 0.53 0.51 0.50 0.48 0.51 0.56 0.55 0.48 0.44 0.45 0.46 0.48 0.50 0.51 0.54 0.49 0.41 0.36 0.34 0.31 0.29 0.28 0.28 0.29"}, "peaks_in_eV_(and_Mb)": {"r²SCAN, whole hole": "534.6 (1.05), 539.1 (0.59), 543.5 (0.54)", "r²SCAN, half a hole": "535.3 (1.17), 539.0 (0.72), 543.1 (0.64)", "LAK, whole hole": "534.4 (0.99), 539.2 (0.57), 543.4 (0.54)"}, "edge_eV": {"r²SCAN, whole hole": 531.95, "r²SCAN, half a hole": 531.86, "LAK, whole hole": 531.85}, "mean_energy_eV": {"r²SCAN, whole hole": 538.54, "r²SCAN, half a hole": 538.78, "LAK, whole hole": 538.48}}, "change_from_the_perfect_film_eV": {"edge": {"r²SCAN, whole hole": -0.23, "r²SCAN, half a hole": -0.31, "LAK, whole hole": -0.26}, "mean energy": {"r²SCAN, whole hole": -0.32, "r²SCAN, half a hole": -0.36, "LAK, whole hole": -0.33}}, "run_times": ["r²SCAN ground state, with core levels and field gradients, in VASP, 2 runs (179 to 180 atoms): 552 to 716 s each on 16 vCPUs (AMD EPYC, Intel Xeon).", "r²SCAN single point with a core hole, and its absorption at that density, in VASP, 2 runs (179 to 180 atoms): 2,467 to 3,408 s each on 16 vCPUs (AMD EPYC, Intel Xeon).", "r²SCAN single point with half a core hole, and its absorption at that density, in VASP, 2 runs (179 to 180 atoms): 2,382 to 2,569 s each on 16 vCPUs (AMD EPYC).", "LAK single point with a core hole, and its absorption at that density, in VASP, 2 runs (179 to 180 atoms): 2,264 to 3,333 s each on 16 vCPUs (AMD EPYC, Intel Xeon).", "LAK ground state, with core levels and field gradients, in VASP, 2 runs (179 to 180 atoms): 952 to 1,265 s each on 16 vCPUs (AMD EPYC)."]}